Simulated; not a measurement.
{"formula": "Tl2ZrI4Cl2", "space_group": "C2/m", "property": "electric field gradients and quadrupole couplings", "method": {"name": "r²SCAN+rVV10", "program": "dft", "known_error": "In our tests on 74 crystals, 83 quadrupole couplings of various elements lay typically 10% from the measured ones, and within 25% four times in five, though small ones can be far off."}, "notes": ["The gradients are for atoms at rest. Vzz is the tensor's principal value of largest size. A coupling is the size of eQVzz/h, for the isotope's tabulated quadrupole moment Q (Stone, IAEA, INDC(NDS)-0833, 2021).", "Spin–orbit coupling is left out, which can move the gradients at and beside Tl and I. In our tests it moved some heavy elements' by next to nothing, and Bi's in Bi₂Se₃ by over half.", "We haven't compared a gradient at Tl with measurement, so the known error doesn't cover it.", "The remaining notes are on the crystal's structure and ground state.", "The gap of a halide in r²SCAN+rVV10 is typically 25 to 35% too narrow, by our tests."], "caution": "Some of these results are doubtful; see the notes after them.", "structure": {"cell": {"a": 12.592, "b": 8.098, "c": 8.09, "beta": 130.46}, "sites": [["Tl", "4i", 0.2514, 0, 0.7941], ["Zr", "2a", 0, 0, 0], ["I", "8j", 0.0309, 0.2503, 0.2804], ["Cl", "4i", 0.25, 0, 0.2036]], "relaxed_in": "r²SCAN+rVV10", "starting_structure": "a calculated one from the Alexandria database"}, "values": {"sites": {"Tl": {"Vzz_1e21_V_per_m2": 2.72, "asymmetry": 0.67}, "Zr": {"Vzz_1e21_V_per_m2": -10.5, "asymmetry": 0.03, "isotope": "91Zr", "quadrupole_coupling_size_MHz": 44.7, "highest_NQR_line_MHz": 13.4}, "I": {"Vzz_1e21_V_per_m2": 12.5, "asymmetry": 0.92, "isotope": "127I", "quadrupole_coupling_size_MHz": 209, "highest_NQR_line_MHz": 55.9}, "Cl": {"Vzz_1e21_V_per_m2": 3.01, "asymmetry": 0.37, "Vzz_axis": "towards a neighbouring Zr", "isotope": "35Cl", "quadrupole_coupling_size_MHz": 5.95, "highest_NQR_line_MHz": 3.04}}}, "ground_state": {"method": "r²SCAN+rVV10", "program": "dft", "energy_above_hull_meV_per_atom": 10, "magnetic_order": "none"}, "notes_on_the_results": {"notes": ["By Löwdin's projections, Cl's p orbital along the axis of Vzz holds 1.76 electrons, and the two across it 1.83 each on average. These counts move charge from anions to cations, so they compare only between sites with like neighbours, and to about 0.03 electron. In our tests an imbalance of under 0.2 electron followed the gradient poorly.", "Where the asymmetry is near 1, Vzz's sign and axis say little.", "The remaining notes are on the crystal's structure and ground state.", "The crystal's relaxation moved far from the starting structure."]}, "run_times": {"this_property": ["r²SCAN+rVV10 single point with electric field gradients (9 atoms, 5×5×5 k-mesh): 21 s on 4 vCPUs (AMD EPYC).", "r²SCAN+rVV10 single point (9 atoms, 5×5×5 k-mesh): 35 s on 4 vCPUs (AMD EPYC).", "Together these used 3.7 vCPU-minutes."]}}